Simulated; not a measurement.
{"formula": "Y5Co5Ga", "space_group": "Cmcm", "property": "surface energy and work function", "of": {"face": "(0 0 1)", "termination": "half a plane of Ga, with Co at 1.08 Å beneath it as cut"}, "method": {"name": "r²SCAN on a slab", "program": "dft", "known_error": "In our r²SCAN tests on four faces of Fe and Ni, work functions were 0.25 to 1.0 eV too low, and Fe's mean surface energy matched measurement; other magnets' are untested."}, "notes": ["The slab was started in the crystal's magnetic order, and no other was tried at the face.", "The surface stress is rough: in our test on one face of a metal, it went from 0.8 to 1.9 N/m with the mesh and the thickness.", "The moments are sizes, for each element's outermost atoms, however deep those lie. Each is within a sphere whose radius is about 0.4 of its atom's shortest bond, so a change in that bond at the face changes the value by that alone.", "The cut leaves half of one plane on each side, and a face that ends in a whole plane can have very different values.", "The slab is bare and stoichiometric. A learned potential (PET-OMat) chose its cut and starting positions, from which r²SCAN relaxed it. A reconstruction may have been missed, and no other thickness was tried.", "The remaining notes are on the crystal's structure and ground state.", "r²SCAN puts the magnetic metals Cr, Fe and Co too low in energy beside many of their compounds, so one that has been made can seem unstable, most of all where that element is among its competing phases.", "r²SCAN can give a metal moments that are too large, or that the real one lacks, and can choose the wrong order."], "values": {"surface_energy_J_per_m2": 1.39, "work_function_eV": 3.75, "tensile_surface_stress_averaged_over_directions_N_per_m": 1.5, "outer_atoms_move_out_from_slab_middle_A": {"Ga": -0.2}, "moment_within_spheres_of_topmost_atoms_μB": {"Co": 1.55}, "their_moment_within_spheres_in_the_crystal_μB": {"Co": 1.45}}, "structure": {"cell": {"a": 4.232, "b": 10.272, "c": 20.062}, "sites": [["Y", "4c", 0, 0.269, 0.25], ["Y", "8f", 0, -0.0168, 0.1547], ["Y", "8f", 0, 0.2734, 0.0662], ["Co", "4c", 0, 0.5744, 0.25], ["Co", "8f", 0, 0.3234, 0.6519], ["Co", "8f", 0, 0.4348, 0.5536], ["Ga", "4a", 0, 0, 0]], "relaxed_in": "r²SCAN", "starting_structure": "a measured one from the Crystallography Open Database", "slab": {"atoms": 88, "thickness_A": 20.1, "surface_cell": {"a": 8.46, "b": 10.27, "gamma": 90.0}}}, "ground_state": {"method": "r²SCAN", "program": "dft", "energy_above_hull_meV_per_atom": 51, "magnetic_order": "antiferromagnetic"}, "notes_on_the_results": {"notes": ["The cut breaks 18.4 Y–Ga (3.11 to 3.41 Å), 9.2 Co–Ga (2.47 Å), 9.2 Y–Co (2.92 Å), 9.2 Y–Y (3.43 Å) and 4.6 Co–Co (2.53 Å) bonds per nm², for the two new faces together.", "Another cut of this face gives 1.34 J/m², as the mean of its two sides."]}, "run_times": {"this_property": ["The learned potential PET-OMat, first guess at the structure, which DFT may not use (44 atoms): 14 s on 4 vCPUs (AMD EPYC).", "The learned potential PET-OMat, screening and relaxations of candidate slabs, 3 runs (at most 96 atoms): from 65 s to 1.9 min (both of those: 1 face) on 16 vCPUs (AMD EPYC), summing to 4.5 min.", "r²SCAN relaxation in a fixed cell, 3 runs (spin-polarised, cell with vacuum): from 4.7 min (44 atoms, 36 k-points, 6 steps) to 14 min (88 atoms, 18 k-points, 5 steps) on 16 vCPUs, summing to 30 min.", "r²SCAN relaxation in a fixed cell, 2 runs (88 atoms, 18 k-points, spin-polarised, cell with vacuum, 7 steps): 12 to 13 min each on 32 vCPUs (AMD EPYC).", "r²SCAN single point, 8 runs (spin-polarised): from 2.1 min (44 atoms, 273 k-points) to 16 min (88 atoms, 39 k-points, cell with vacuum) on 16 vCPUs, summing to 54 min.", "r²SCAN single point (88 atoms, 39 k-points, spin-polarised, cell with vacuum): 11 min on 32 vCPUs (AMD EPYC).", "Together these used 43 vCPU-hours.", "These runs were for 5 cuts of its faces together."]}}